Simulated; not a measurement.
{"formula": "Sr2Au3Bi", "space_group": "Fmmm", "property": "optical response and colour of a metal", "method": {"name": "r²SCAN", "program": "dft", "known_error": "In our tests on 21 metals, its reflectance near 633 nm missed the measured one by 4 percentage points in the median, but by 19 to 28 in copper, TiN and AuAl₂, and in an earlier test by 38 in VN."}, "notes": ["The spectrum is that of independent particles, without local fields or spin–orbit coupling. The free electrons' damping isn't calculated, but taken as 0.1 eV. The transitions between bands are smeared by 0.1 eV, and their lifetimes, which would smooth peaks and dips, are left out.", "A reflectance is a flat surface's at normal incidence, and the colour is that of its mirror reflection in daylight. They and ε are means over polarisations. The film is free-standing and has that mean ε, and the sunlight is AM1.5G. The sphere is far smaller than the wavelength, and a value for a range is a mean over photon energy.", "r²SCAN puts the filled d bands of Au too high, so any transitions from them begin too low, in a true metal by some tenths of an eV.", "The lowest plasmon is taken as the first energy at which ε₁ rises through zero with an ε₂ under 2, or under 5 if that zero is sharp. The strongest peak of energy loss can lie far higher. Over 8 eV ε₁ often grazes zero, so the plasmon can be many eV wide, and another zero could have counted. Its energy hasn't been tested against measurement."], "structure": {"cell": {"a": 8.225, "b": 9.676, "c": 16.743}, "sites": [["Sr", "8f", 0.25, 0.25, 0.25], ["Sr", "8g", 0.235, 0, 0], ["Au", "8i", 0, 0, 0.1652], ["Au", "16m", 0, 0.2436, 0.0818], ["Bi", "8i", 0, 0, 0.3365]], "relaxed_in": "r²SCAN", "starting_structure": "a calculated one from the Alexandria database"}, "values": {"unscreened_plasma_energy_of_free_electrons_eV": 3.09, "least_unscreened_plasma_energy_over_polarisations_eV": 0.77, "polarisation_of_plasmon_and_onset": "along c", "lowest_plasmon_eV": 8.97, "interband_onset_eV": null, "reflectance_percent": {"450 nm": 43, "550 nm": 41, "633 nm": 52, "650 nm": 53}, "permittivity_at_633_nm": {"ε1": -3.3, "ε2": 13}, "interband_ε2": {"0.5 eV": 8.7, "0.75 eV": 23, "1 eV": 24, "1.25 eV": 21, "1.5 eV": 24, "2 eV": 11, "3 eV": 9.2, "5 eV": 5.7}, "plasmonic_quality_−ε1/ε2_at_633_nm": 0.26, "colour_CIELAB": {"L*": 73, "a*": 6, "b*": 2, "C*": 6}, "sunlight_absorbed_by_an_opaque_piece_percent": 50, "daylight_through_a_10_nm_film_percent": 38, "width_of_hyperbolic_range_eV": 0.15, "absorption_of_a_small_sphere_in_water_um2_per_um3": {"400 to 700 nm": 21, "700 to 1350 nm": 4.6}, "mean_interband_ε2_from_800_to_2500_nm": 22}, "ground_state": {"method": "r²SCAN", "program": "dft", "energy_above_hull_meV_per_atom": 34, "magnetic_order": "none"}, "notes_on_the_results": {"notes": ["The free electrons' plasma energy is 3.09 eV (0.8 along a, 3.7 along b and 3.8 along c). The plasmon is given for light polarised along c, where the crystal conducts best. That polarisation's ε₁ first rises through zero at 0.56 eV, but with an ε₂ of 27 that is too damped to count as a plasmon. The lowest zero that is sharp, or has little loss, is the plasmon at 8.97 eV.", "Up to 8 eV, the mean ε₂ of the transitions between bands has a local peak of 25 at 1.0 eV. For light polarised along c, the ε₂ of the transitions between bands is already over 1 at 0.3 eV, the lowest energy that is looked at, so no onset is given. A clear window, in which it stays under 1 just above the plasmon, is looked for only where the plasmon lies under 5 eV.", "At 633 nm, by axis, ε is 4.3 + 10i along a, −8.7 + 16i along b and −5.5 + 12i along c. Depending on the polarisation, it reflects 37% along a, 63% along b and 57% along c, a contrast of 26 points.", "Between 0.5 and 5 eV, a small sphere of it in water absorbs with its most prominent peak at 2.16 eV, where its cross-section for each volume is 21 μm² per μm³ and ε is −1.7 + 7.4i for the polarisation that absorbs most. By 5 eV that cross-section has risen further, to 65. The sphere's plasmon needs ε₁ near −3.5 and a small ε₂.", "From 0.3 eV, the lowest energy that is looked at, to 0.45 eV the crystal is hyperbolic: ε₁ is negative for one polarisation and positive for another, and in both larger in size than ε₂. The loss matters least at 0.32 eV, where ε is 9.6 + 2.3i along a, −81 + 41i along b and −93 + 42i along c. Its upper end is set by the negative ε₁, and just beyond it ε is −21 + 22i along c."]}, "run_times": {"this_property": ["r²SCAN single point with independent-particle optics (12 atoms, 189 k-points, 204 bands, k·p interpolation between the k-points): 4.4 min on 4 vCPUs (AMD EPYC)."]}}